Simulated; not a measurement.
{"formula": "BaMn2(PO4)2", "space_group": "R-3", "property": "magnetic ground state among collinear orders", "method": {"name": "r²SCAN+U (U = 1.7 eV on Mn)", "program": "dft", "known_error": "On oxides and halides with a U in our tests, it told rightly whether a magnet has a net moment or is an antiferromagnet in 158 of 184, missed measured ordered moments by 0.3 μB on average, and gave an order to 10 of 11 that really have none. Its competing phases and elements may have used one too. Put on one zero, their energies agreed within 0.13 meV per atom in nine of ten, but about one magnetic run in fifty ended in another state."}, "notes": ["The moments are spins alone, and a site's is that within a sphere whose radius is about 0.4 of its atom's shortest bond.", "In our tests on oxides of divalent Mn or Ni, the gap in r²SCAN with a U was mostly too narrow, by up to 1.8 eV."], "caution": "Some of these results are doubtful; see the notes after them.", "structure": {"cell": {"a": 4.981, "c": 22.998}, "sites": [["Ba", "3a", 0, 0, 0], ["Mn", "6c", 0, 0, 0.1739], ["P", "6c", 0, 0, 0.4222], ["O", "6c", 0, 0, 0.3565], ["O", "18f", 0.0207, 0.3045, 0.555]], "relaxed_in": "r²SCAN+U (U = 1.7 eV on Mn)", "starting_structure": "a calculated one, made by putting other elements into a structure from the Materials Project or the Crystallography Open Database and relaxing it with the learned potential PET-OMat"}, "values": {"magnetic_order": "antiferromagnetic", "kind_of_order_is_decided_in_this_method": true, "net_moment_μB_per_formula_unit": 0.0, "site_moments_μB": {"Mn": [4.22, -4.22]}, "list_of_orders": [{"order": "the ground state's order (spins opposed in all of the Mn–Mn pairs at 2.92 Å and all at 7.75 Å)", "energy_meV_per_magnetic_atom": -73}, {"order": "spins opposed in all of the Mn–Mn pairs at 2.92 Å and none at 7.75 Å", "energy_meV_per_magnetic_atom": -73}, {"order": "spins opposed in 2/3 of the Mn–Mn pairs at 2.92 Å and 1/3 at 7.75 Å", "energy_meV_per_magnetic_atom": -47}, {"order": "spins opposed in 2/3 of the Mn–Mn pairs at 2.92 Å and 2/3 at 7.75 Å", "energy_meV_per_magnetic_atom": -47}, {"order": "parallel spins", "energy_meV_per_magnetic_atom": 0}]}, "ground_state": {"method": "r²SCAN+U", "program": "dft", "energy_above_hull_meV_per_atom": 0}, "notes_on_the_results": {"notes": ["By their coarse meshes of k-points, the list's energies can be several meV off.", "Spins are opposed in all of the Mn–Mn pairs at 2.89 Å. The spins form alternating (101) layers, 1.5 to 2.8 Å apart.", "This is the lowest state found from eight collinear starts. The list's distances and energies, per Mn, are from rougher runs with fewer k-points, on the structure relaxed from parallel spins. With the two compared states relaxed and with the full k-points, this state lies 77 meV per Mn below parallel spins. The list leaves out further states, from −27 up."]}}